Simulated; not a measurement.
{"formula": "BaTa2F12", "space_group": "P1", "property": "electronic permittivity and Born charges", "method": {"name": "HSE06 perturbation theory, with the ions held, on the structure from r²SCAN", "program": "dft", "known_error": "In our tests of HSE06 on 19 crystals without moments, the electronic permittivity was typically 2% from the measured one, and at worst 35% too low."}, "notes": ["The indices and the reflectance, at normal incidence, hold well below the gap and above the vibrations, and the polarisability is by Clausius and Mossotti's relation. A single permittivity is a mean over directions, and the single index and the reflectance follow from the mean electronic permittivity. The principal indices are listed lowest first, and the birefringence is their spread.", "Tensors have x along a and y in the plane of a and b, and a Born tensor is that of the atom at its site's listed position, with a row for each direction of the field. An element's sites are numbered in the structure's order.", "The structure's stability wasn't tested in HSE06.", "The values leave out spin–orbit coupling.", "The remaining notes are on the crystal's structure and ground state.", "The gap of a halide in r²SCAN is typically 25 to 35% too narrow, by our tests.", "With spin–orbit coupling a gap in r²SCAN is usually too narrow, so it needn't be nearer the real one than the gap without."], "caution": "The crystal's structure or ground state is in some doubt; see the notes after the results.", "values": {"electronic_permittivity": 2.06, "refractive_index": 1.44, "principal_refractive_indices": [1.428, 1.436, 1.445], "birefringence": 0.017, "reflectance_below_the_gap": 0.032, "electronic_polarisability_Å3_per_formula_unit": 15.5, "electronic_permittivity_tensor": [[2.06, -0.01, 0], [-0.01, 2.05, 0.01], [0, 0.01, 2.08]], "born_charges_e": [{"site": "Ba", "mean": 2.71, "tensor": [[2.74, -0.1, -0.04], [-0.09, 2.72, -0.06], [-0.06, 0.02, 2.67]]}, {"site": "Ta1", "mean": 4.94, "tensor": [[4.89, 0.05, 0.05], [-0.07, 4.91, 0.3], [-0.01, 0.08, 5.02]]}, {"site": "Ta2", "mean": 5.13, "tensor": [[4.93, -0.04, 0.04], [0.06, 4.8, 0.1], [0.16, 0.22, 5.64]]}, {"site": "F1", "mean": -0.94, "tensor": [[-1.12, 0.51, -0.31], [0.51, -0.94, 0.21], [-0.4, 0.29, -0.77]]}, {"site": "F2", "mean": -0.99, "tensor": [[-1.49, -0.4, 0.26], [-0.43, -0.67, 0.08], [0.3, 0.09, -0.81]]}, {"site": "F3", "mean": -1.03, "tensor": [[-0.47, -0.08, -0.06], [-0.08, -1.78, -0.01], [-0.08, -0.06, -0.83]]}, {"site": "F4", "mean": -1.15, "tensor": [[-1.33, -0.51, 0.65], [-0.48, -0.83, 0.39], [0.7, 0.42, -1.28]]}, {"site": "F5", "mean": -1.07, "tensor": [[-1.05, -0.21, -0.18], [-0.17, -1.2, -0.54], [-0.16, -0.47, -0.96]]}, {"site": "F6", "mean": -1.11, "tensor": [[-0.52, -0.13, -0.11], [-0.1, -1.42, -0.78], [-0.12, -0.88, -1.38]]}, {"site": "F7", "mean": -1.25, "tensor": [[-0.53, -0.17, -0.27], [-0.2, -1.02, -0.8], [-0.32, -0.83, -2.22]]}, {"site": "F8", "mean": -1.07, "tensor": [[-1.29, 0.06, 0.59], [0.09, -0.86, 0.06], [0.51, 0.07, -1.07]]}, {"site": "F9", "mean": -0.95, "tensor": [[-1.2, -0.26, 0.53], [-0.3, -0.61, 0.19], [0.55, 0.17, -1.04]]}, {"site": "F10", "mean": -1.01, "tensor": [[-1.3, 0.61, -0.1], [0.62, -0.97, 0.07], [-0.11, 0.13, -0.76]]}, {"site": "F11", "mean": -1.14, "tensor": [[-1.24, 0.58, -0.6], [0.53, -1.01, 0.44], [-0.58, 0.45, -1.17]]}, {"site": "F12", "mean": -1.07, "tensor": [[-1.04, 0.1, -0.44], [0.12, -1.12, 0.34], [-0.39, 0.3, -1.04]]}]}, "structure": {"cell": {"a": 5.709, "b": 5.693, "c": 8.737, "alpha": 79, "beta": 85.67, "gamma": 62.99}, "sites": [["Ba", "1a", 0, 0, 0], ["Ta", "1a", 0.36, 0.2672, 0.2193], ["Ta", "1a", 0.3335, 0.4611, 0.6353], ["F", "1a", 0.0033, 0.7026, 0.552], ["F", "1a", 0.1276, 0.1259, 0.3004], ["F", "1a", 0.2295, 0.622, 0.2594], ["F", "1a", 0.1741, 0.2533, 0.7581], ["F", "1a", 0.4461, 1.0127, 0.0739], ["F", "1a", 0.2744, 0.6879, 0.7814], ["F", "1a", 0.3807, 0.239, 0.4725], ["F", "1a", 0.5485, 0.4077, 0.0588], ["F", "1a", 0.5295, 0.6024, 0.5055], ["F", "1a", 0.7087, 0.0223, 0.2817], ["F", "1a", 0.651, 0.1984, 0.7484], ["F", "1a", 1.0733, 0.4689, 0.0595]], "relaxed_in": "r²SCAN", "starting_structure": "a calculated one from the Open Quantum Materials Database"}, "ground_state": {"method": "r²SCAN", "program": "dft", "energy_above_hull_meV_per_atom": 25, "magnetic_order": "none"}, "notes_on_the_results": {"notes": ["The remaining notes are on the crystal's structure and ground state.", "The crystal's relaxation moved far from the starting structure."]}, "run_times": {"this_property": ["HSE06 single point (15 atoms, 12 k-points): 7 s on 16 vCPUs (AMD EPYC).", "HSE06 DFPT permittivity and Born charges with their ground state (15 atoms, 12 k-points, further k-points of its own for the field's response): 54 s on 16 vCPUs (Intel Xeon).", "Together these used 16 vCPU-minutes."]}}